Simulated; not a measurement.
{"formula": "AgCuRuO4", "space_group": "Imma", "property": "Mössbauer parameters", "of": {"nucleus": "99Ru"}, "method": {"name": "r²SCAN", "program": "dft", "known_error": "In our tests its isomer shifts missed 11 measured ones by 0.06 mm/s on average, of a range of 1.9."}, "notes": ["The parameters are for atoms at rest. Velocities are for the γ ray of 89.4 keV. They are calculated without the U, on the structure and in the magnetic order that r²SCAN+U gave. The coupling is eQVzz, for the excited level's tabulated quadrupole moment Q of +231 mb (Stone, IAEA, INDC(NDS)-0833, 2021).", "The hyperfine field rests on the calculated magnetic order, leaves out its orbital and dipolar parts, which can be as large, and isn't given as a value. In our tests on two oxides, with parallel spins, it was 0.9 and 2.9 times the measured one.", "The isomer shift is against Ru metal, from the density at the nucleus by a straight line that is fitted to the measured shifts of 11 sites. Four of those are complex ions, which we calculated in salts of our own choice. We haven't compared this nucleus's calculated couplings with measured ones.", "The gradients are those of the magnetic state, whose order, uneven filling of the orbitals or slight distortion can give a site a gradient or an asymmetry that the structure's symmetry forbids.", "The gradient at Ru depends on how its open d shell is filled, which spin–orbit coupling, left out here, can change. In our tests on four salts of Fe with nearly degenerate d orbitals, the splittings were mostly 1.6 to 3 times too large.", "Where the asymmetry is near 1, the signs and Vzz's axis say little.", "The remaining notes are on the crystal's structure and ground state.", "r²SCAN+U can choose the wrong magnetic order, or give one to a crystal that really has none.", "Where Cu is beyond divalent, the gap and the moments can be false: r²SCAN with a U gave both to LaCuO₃, whose films are paramagnetic metals (Wang et al., arXiv:2504.07369, 2025)."], "caution": "The crystal's structure or ground state is in some doubt; see the notes after the results.", "structure": {"cell": {"a": 5.648, "b": 6.005, "c": 10.033}, "sites": [["Ag", "4e", 0, 0.25, 0.6678], ["Cu", "4c", 0.25, 0.25, 0.25], ["Ru", "4a", 0, 0, 0], ["O", "8h", 0, 0.0411, 0.1951], ["O", "8i", 0.2247, 0.25, 0.9914]], "relaxed_in": "r²SCAN+U (U = 3 eV on Cu)", "starting_structure": "a calculated one from the Alexandria database"}, "values": {"sites": {"Ru": {"isomer_shift_mm_per_s": -0.08, "quadrupole_coupling_mm_per_s": -0.44, "Vzz_1e21_V_per_m2": -5.69, "asymmetry": 0.86, "Vzz_axis": "at 78° to its shortest bond (to O)", "contact_hyperfine_field_T": null}}}, "ground_state": {"method": "r²SCAN+U", "program": "dft", "energy_above_hull_meV_per_atom": 25, "magnetic_order": "ferrimagnetic"}, "notes_on_the_results": {"notes": ["At Ru the calculation gives a contact hyperfine field of −24.8 T, counted as positive along the crystal's net spin moment.", "By Löwdin's projections, Ru's d orbitals hold 6.03 electrons, and dxy + dx²−y² − (dxz + dyz)/2 − dz² is −0.12, with z along the axis of Vzz. These counts move charge from anions to cations, so they compare only between sites with like neighbours, and to about 0.03 electron. A positive imbalance makes Vzz more positive, but uneven p orbitals, which aren't counted, often outweigh it.", "The remaining notes are on the crystal's structure and ground state.", "The electrons with a U may settle in several states, and this is the lowest that a search found in this cell.", "The crystal has moments on Ru, which has no U, and in our tests on such compounds so narrow a gap in r²SCAN+U was typically a seventh of HSE06's.", "The ground state leaves out spin–orbit coupling, which is strong on Ru, and can change or remove the moments, and with them the order and any gap."]}, "run_times": {"this_property": ["r²SCAN single point (14 atoms, 72 k-points, spin-polarised): 18 s on 4 vCPUs (AMD EPYC).", "r²SCAN single point, 2 runs (14 atoms, 576 k-points, spin-polarised): 33 to 37 s each on 16 vCPUs (AMD EPYC).", "r²SCAN single point with electric field gradients, 2 runs (14 atoms, spin-polarised): 34 s (576 k-points) and 63 s (1,152 k-points) on 16 vCPUs (AMD EPYC).", "Together these used 46 vCPU-minutes."]}}